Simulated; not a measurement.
{"formula": "Mn3Fe3Si2", "space_group": "R3m", "property": "electric field gradients and quadrupole couplings", "method": {"name": "r²SCAN", "program": "dft", "known_error": "In our tests on 74 crystals, none a known magnet or with a U, 83 quadrupole couplings lay typically 10% from the measured ones, but small ones can be far off, and in four salts with nearly degenerate d orbitals Fe's Mössbauer splittings were mostly 1.6 to 3 times too large."}, "notes": ["The gradients are for atoms at rest. Vzz is the tensor's principal value of largest size. A coupling is the size of eQVzz/h, for the isotope's tabulated quadrupole moment Q (Stone, IAEA, INDC(NDS)-0833, 2021). A site's number counts its element's sites in the structure's order.", "The gradients are those of the magnetic state, whose order, uneven filling of the orbitals or slight distortion can give a site a gradient or an asymmetry that the structure's symmetry forbids. Where it makes a site's atoms differ, the largest is given. An NQR line leaves out the hyperfine field of that order, which would split it.", "The remaining notes are on the crystal's structure and ground state.", "r²SCAN puts the magnetic metals Cr, Fe and Co too low in energy beside many of their compounds, so one that has been made can seem unstable, most of all where that element is among its competing phases.", "r²SCAN can give a metal moments that are too large, or that the real one lacks, and can choose the wrong order.", "r²SCAN's large moments on Mn made several metals' volumes over 5% too large in our tests."], "caution": "Some of these results are doubtful; see the notes after them.", "values": {"sites": {"Mn1": {"Vzz_1e21_V_per_m2": -1.89, "asymmetry": 0.0, "Vzz_axis": "along c (along its bonds to Fe and Si)", "isotope": "55Mn", "quadrupole_coupling_size_MHz": 15.1, "highest_NQR_line_MHz": 4.52}, "Mn2": {"Vzz_1e21_V_per_m2": -0.16, "asymmetry": 0.0, "Vzz_axis": "along c (along its bonds to Fe and Si)", "isotope": "55Mn", "quadrupole_coupling_size_MHz": 1.3, "highest_NQR_line_MHz": 0.389}, "Mn3": {"Vzz_1e21_V_per_m2": -0.07, "asymmetry": 0.0, "Vzz_axis": "along c (along its bonds to Fe and Si)", "isotope": "55Mn", "quadrupole_coupling_size_MHz": 0.574, "highest_NQR_line_MHz": 0.172}, "Fe1": {"Vzz_1e21_V_per_m2": 1.49, "asymmetry": 0.0}, "Fe2": {"Vzz_1e21_V_per_m2": 2.86, "asymmetry": 0.0}, "Fe3": {"Vzz_1e21_V_per_m2": -0.88, "asymmetry": 0.0}, "Si1": {"Vzz_1e21_V_per_m2": -0.32, "asymmetry": 0.0}, "Si2": {"Vzz_1e21_V_per_m2": 0.15, "asymmetry": 0.0}}}, "structure": {"cell": {"a": 4.06, "c": 20.027}, "sites": [["Mn", "3a", 0, 0, 0], ["Mn", "3a", 0, 0, 0.2507], ["Mn", "3a", 0, 0, 0.5034], ["Fe", "3a", 0, 0, 0.1233], ["Fe", "3a", 0, 0, 0.6299], ["Fe", "3a", 0, 0, 0.7539], ["Si", "3a", 0, 0, 0.3774], ["Si", "3a", 0, 0, 0.8768]], "relaxed_in": "r²SCAN", "starting_structure": "a calculated one from the Materials Project"}, "ground_state": {"method": "r²SCAN", "program": "dft", "energy_above_hull_meV_per_atom": 73, "magnetic_order": "antiferromagnetic", "kind_of_order_is_decided_in_this_method": false}, "notes_on_the_results": {"notes": ["At Mn2, a coarser mesh of k-points changes the gradient by 10%.", "By Löwdin's projections, Mn1's d orbitals hold 5.89 electrons, and dxy + dx²−y² − (dxz + dyz)/2 − dz² is −0.12, with z along the axis of Vzz; Mn2's d orbitals hold 5.88 electrons, and dxy + dx²−y² − (dxz + dyz)/2 − dz² is −0.01, with z along the axis of Vzz; Mn3's d orbitals hold 5.86 electrons, and dxy + dx²−y² − (dxz + dyz)/2 − dz² is +0.01, with z along the axis of Vzz. These counts move charge from anions to cations, so they compare only between sites with like neighbours, and to about 0.03 electron. A positive imbalance makes Vzz more positive, but uneven p orbitals, which aren't counted, often outweigh it.", "At Fe1, Fe2, Fe3, Si1 and Si2, a coarser mesh of k-points may change the gradient by up to a quarter, or by 0.04 × 10²¹ V/m² where it is small.", "The remaining notes are on the crystal's structure and ground state.", "The magnetic order is undecided, since the lowest states are too close to rank with confidence."]}, "run_times": {"this_property": ["r²SCAN single point with electric field gradients, 2 runs (16 atoms, spin-polarised): 33 s (432 k-points) and 54 s (1,024 k-points) on 16 vCPUs (AMD EPYC).", "r²SCAN single point (16 atoms, 432 k-points, spin-polarised): 37 s on 16 vCPUs (AMD EPYC).", "Together these used 33 vCPU-minutes."]}}